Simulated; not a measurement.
{"formula": "KNaCuBr4", "space_group": "P2_1/m", "property": "relaxed structure and formation energy", "method": {"name": "r²SCAN+U+rVV10 (U = 3 eV on Cu)", "program": "dft", "known_error": "On oxides, oxysalts and halides of mono- and divalent Cu in our tests, each left out of the fit of its elements' energies, it missed measured formation enthalpies by 0.02 eV per atom on average. Its competing phases and elements may have used any of our builds. Put on one zero, their energies agreed within 0.13 meV per atom in nine of ten, but about one magnetic run in fifty ended in another state."}, "notes": ["A learned potential took the relaxation's first steps, and DFT finished it. No distortion of lower symmetry was looked for, except any that an order of spins or orbitals brings, so the crystal may be unstable against one.", "The hull is built from a list of measured and predicted phases of these elements, in the same method. Most of those were relaxed by a learned potential and then loosely by DFT, which in a few left the potential's cell as it was.", "The energies of the metals with a U, and of O₂, F₂ and Cl₂, each have a shift that is fitted to measured formation enthalpies.", "A label such as Br1 counts that element's sites, in the structure's order.", "The formation energy is relative to bcc K, bcc Na, Cu's fitted energy and solid Br₂.", "Our list of phases has no other structure of this formula, so none was compared.", "Its gap is called direct or indirect in the zone of the magnetic cell, which is twice as large as the crystal's primitive cell and folds its bands.", "In our tests on five chlorides and bromides, the gap in r²SCAN with a U was up to 1.5 eV too narrow.", "r²SCAN+U+rVV10 can choose the wrong magnetic order, or give one to a crystal that really has none."], "caution": "Some of these results are doubtful; see the notes after them.", "values": {"formation_energy_eV_per_atom": -1.218, "energy_above_hull_meV_per_atom": 58, "band_gap_eV": 0.68, "gap_is_direct": false, "least_direct_gap_eV": 0.71, "density_g_per_cm3": 3.71, "volume_Å3_per_atom": 28.47, "magnetic_order": "antiferromagnetic", "kind_of_order_is_decided_in_this_method": true, "net_moment_μB_per_formula_unit": 0.0, "dimensions_of_bonding": 3, "is_polar": false, "nearest_neighbours_Å": {"Cu–Br": 2.35, "Na–Br": 2.89, "K–Br": 3.18}, "neighbours": {"K": "8 Br at 3.18 to 3.54 Å", "Na": "8 Br at 2.89 to 3.59 Å and 1 Cu at 3.53 Å", "Cu": "4 Br (2 at 2.35, 1 at 2.39 and 1 at 2.43 Å) [CuBr₄ tetrahedron, angles 94 to 114°]", "Br1": "1 Cu at 2.43 Å, 1 Na at 2.98 Å and 3 K (1 at 3.25 and 2 at 3.54 Å)", "Br2": "1 Cu at 2.39 Å, 3 Na (1 at 2.89 and 2 at 3.59 Å) and 1 K at 3.18 Å", "Br3": "1 Cu at 2.35 Å, 2 Na at 3.07 and 3.20 Å and 2 K at 3.36 and 3.43 Å"}, "lowest_mixture_of_other_formulas": [{"formula": "KCuBr3", "space_group": "P2_1/c", "share_of_atoms": 0.714, "formation_energy_eV_per_atom": -1.066, "structure_is_by_analogy": true}, {"formula": "NaBr", "space_group": "Fm-3m", "share_of_atoms": 0.286, "formation_energy_eV_per_atom": -1.8, "structure_is_from": "the Materials Project"}], "energy_above_that_mixture_meV_per_atom": 58}, "structure": {"cell": {"a": 7.084, "b": 6.737, "c": 8.74, "beta": 107.13}, "sites": [["K", "2e", 0.2426, 0.25, 0.4386], ["Na", "2e", 0.2437, 0.25, 0.933], ["Cu", "2e", 0.7222, 0.25, 0.8208], ["Br", "2e", 0.9122, 0.25, 0.6297], ["Br", "2e", 0.9363, 0.25, 0.0898], ["Br", "4f", 0.486, 0.5053, 0.7684]], "relaxed_in": "r²SCAN+U+rVV10 (U = 3 eV on Cu)", "before_relaxation": {"source": "a calculated one from the Alexandria database", "space_group": "P2_1/m", "cell": {"a": 7.364, "b": 6.786, "c": 9.032, "beta": 106.68}, "sites": [["K", "2e", 0.2299, 0.25, 0.4357], ["Na", "2e", 0.2406, 0.25, 0.9333], ["Cu", "2e", 0.7236, 0.25, 0.8228], ["Br", "2e", 0.9172, 0.25, 0.6417], ["Br", "2e", 0.9311, 0.25, 0.0823], ["Br", "4f", 0.4931, 0.5081, 0.7673]]}}, "notes_on_the_results": {"notes": ["Through its 8 Br, Na shares edges with 4 Na and 4 Cu, and corners with 2 Na. Through its 4 Br, Cu shares edges with 4 Na. That count leaves out K.", "Occupations of the d shells' natural orbitals, out of 1 for each spin, with U = 3 eV on Cu: Cu, majority 1.00 × 4, 0.99 and minority 1.00 × 4, 0.60.", "The electrons with a U may settle in several states, and this is the lowest that a search found in this cell."]}, "run_times": {"relaxation_and_ground_state": ["The learned potential PET-MAD, first guess at the structure, which DFT may not use (14 atoms): 9 s on 4 vCPUs (Intel Xeon).", "r²SCAN+U+rVV10 single point, 3 runs (14 atoms): from 7 s (48 k-points, light settings) to 13 s (24 k-points, spin-polarised) on 4 vCPUs (AMD EPYC), summing to 32 s.", "r²SCAN+U+rVV10 single point, 19 runs (spin-polarised): from 6 s (14 atoms, 48 k-points, light settings) to 28 s (28 atoms, 60 k-points) on 16 vCPUs (AMD EPYC), summing to 3.4 min.", "r²SCAN+U+rVV10 search for the lowest filling of the orbitals (14 atoms, 8 k-points, spin-polarised, light settings): 45 s on 4 vCPUs (AMD EPYC).", "r²SCAN+U+rVV10 search for the lowest filling of the orbitals (28 atoms, 4 k-points, spin-polarised, light settings): 13 s on 16 vCPUs (AMD EPYC).", "r²SCAN+U+rVV10 relaxation, 2 runs (spin-polarised): 11 s (14 atoms, 48 k-points, 5 steps) and 30 s (28 atoms, 30 k-points, 6 steps) on 16 vCPUs (AMD EPYC).", "r²SCAN+U+rVV10 single point with band energies, 2 runs (28 atoms, 60 k-points, spin-polarised): 43 s (bands at 67 k-points) and 72 s (bands at 130 k-points) on 16 vCPUs (AMD EPYC).", "Together these used 1.7 vCPU-hours."]}}